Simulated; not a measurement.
{"formula": "Rb3Pu2TiSe6", "space_group": "C2/m", "property": "relaxed structure and formation energy", "method": {"name": "r²SCAN+rVV10", "program": "dft", "known_error": "On compounds of Pa to Cm in our tests, with or without rVV10, it missed over 50 measured formation enthalpies by 0.07 to 0.08 eV per atom and 147 volumes by 2.2% on average."}, "notes": ["A learned potential took the relaxation's first steps, and DFT finished it. No distortion of lower symmetry was looked for, except any that an order of spins or orbitals brings, so the crystal may be unstable against one.", "The values with spin–orbit coupling rest on a further run, with no atom moved and the spins started along c. All the others leave it out. With Pa to Cm we haven't tested the coupling's effect on the formation energy against measurement, and it can differ much between functionals and between programs.", "The hull is built from a list of measured and predicted phases of these elements, in the same method. Most of those were relaxed by a learned potential and then loosely by DFT, which in a few left the potential's cell as it was.", "In our tests the cohesive energies of 22 transition metals missed by 0.4 eV per atom on average, and a compound carries its elements' errors in proportion.", "In our tests the cohesive energies of Th to Cm missed by up to 1 eV per atom.", "The density takes Pu's mass number as 244.", "A label such as Rb1 counts that element's sites, in the structure's order.", "The formation energy is relative to bcc Rb, distorted δ-Pu (not its usual form, antiferromagnetic in r²SCAN+rVV10, unlike the real metal), ω-Ti (lower in r²SCAN+rVV10 than its usual form) and trigonal Se.", "Our list of phases has no other structure of this formula, so none was compared.", "A partly filled 5f shell has several states in r²SCAN, and a calculation can end in one that is up to 0.1 eV per atom above the lowest, with another gap and another ranking of the magnetic orders.", "The moments on plutonium are the spins alone, without the orbital moment, which opposes the spin and is usually as large or larger. The real moments on plutonium, and their order, may be quite different, or they may vanish. With five 5f electrons plutonium's real moment is about 1 μB at most, and with six it is zero, so a larger spin here doesn't mean a larger real moment.", "Plutonium has no stable isotope, so this crystal is radioactive.", "r²SCAN+rVV10 can choose the wrong magnetic order, or give one to a crystal that really has none."], "caution": "Some of these results are doubtful; see the notes after them.", "values": {"formation_energy_eV_per_atom": -1.66, "energy_above_hull_meV_per_atom": 37, "cohesive_energy_eV_per_atom": 4.25, "band_gap_eV": 0.24, "gap_is_direct": false, "least_direct_gap_eV": 0.37, "density_g_per_cm3": 5.91, "volume_Å3_per_atom": 29.62, "magnetic_order": "ferromagnetic", "kind_of_order_is_decided_in_this_method": false, "net_moment_μB_per_formula_unit": 11.0, "formation_energy_with_spin_orbit_eV_per_atom": -1.647, "band_gap_with_spin_orbit_eV": 0.17, "dimensions_of_bonding": 3, "is_polar": false, "nearest_neighbours_Å": {"Ti–Se": 2.69, "Pu–Se": 2.92, "Rb–Se": 3.35}, "neighbours": {"Rb1": "6 Se (4 at 3.35 and 2 at 3.49 Å)", "Rb2": "6 Se (2 at 3.37, 2 at 3.39 and 2 at 3.50 Å)", "Pu": "6 Se (4 at 2.92 and 2 at 2.94 Å) [PuSe₆ octahedron, angles 79 to 96°]", "Ti": "6 Se (4 at 2.69 and 2 at 2.74 Å) [TiSe₆ octahedron]", "Se1": "1 Ti at 2.74 Å, 2 Pu at 2.92 Å and 3 Rb (2 at 3.39 and 1 at 3.49 Å)", "Se2": "1 Ti at 2.69 Å, 2 Pu at 2.92 and 2.94 Å and 3 Rb (1 at 3.35, 1 at 3.37 and 1 at 3.50 Å)"}, "lowest_mixture_of_other_formulas": [{"formula": "RbPuSe2", "space_group": "R-3m", "share_of_atoms": 0.667, "formation_energy_eV_per_atom": -1.82, "structure_is_by_analogy": true}, {"formula": "RbTi6Se8", "space_group": "P-3", "share_of_atoms": 0.139, "formation_energy_eV_per_atom": -1.424, "structure_is_from": "the Materials Project"}, {"formula": "Rb2TiSe3", "space_group": "C2/c", "share_of_atoms": 0.111, "formation_energy_eV_per_atom": -1.464, "structure_is_from": "Alexandria"}, {"formula": "Rb4TiSe4", "space_group": "P2_1/c", "share_of_atoms": 0.083, "formation_energy_eV_per_atom": -1.473, "structure_is_by_analogy": true}], "energy_above_that_mixture_meV_per_atom": 37}, "structure": {"cell": {"a": 7.197, "b": 12.591, "c": 8.22, "beta": 107.36}, "sites": [["Rb", "2a", 0, 0, 0], ["Rb", "4g", 0, 0.3272, 0], ["Pu", "4h", 0, 0.1656, 0.5], ["Ti", "2d", 0, 0.5, 0.5], ["Se", "4i", 0.2521, 0, 0.6971], ["Se", "8j", 0.2184, 0.3461, 0.6916]], "relaxed_in": "r²SCAN+rVV10", "before_relaxation": {"source": "a calculated one from the Alexandria database", "space_group": "C2/m", "cell": {"a": 7.205, "b": 12.482, "c": 8.323, "beta": 106.83}, "sites": [["Rb", "2a", 0, 0, 0], ["Rb", "4g", 0, 0.3294, 0], ["Pu", "4h", 0, 0.1663, 0.5], ["Ti", "2d", 0, 0.5, 0.5], ["Se", "4i", 0.2529, 0, 0.6913], ["Se", "8j", 0.219, 0.3444, 0.69]]}}, "notes_on_the_results": {"notes": ["Through its 6 Se, Pu shares edges with 3 Pu and 3 Ti. Through its 6 Se, Ti shares edges with 6 Pu. That count leaves out Rb.", "The magnetic order is undecided, since the lowest states are too close to rank with confidence.", "The gap depends on the order: in r²SCAN+rVV10 and on the same k-points, another state, with opposed spins and no net moment, has a gap that is 0.07 eV wider.", "The band gap is indirect, from a point near k = (0.25, 0, −0.02) to the zone-boundary point k = (0, 1, 0). Both edges of the gap belong to the majority spin. The least direct gap within one spin lies at the zone-boundary point k = (0, 1, 0). r²SCAN puts the filled 5f levels of plutonium too high and the empty ones too low, so the real gap may be much wider than r²SCAN's. Here k is in the reciprocal axes of the conventional cell.", "Spin–orbit coupling changes the gap by at most a third, and on average narrows the direct gaps by under a third of the least one, so the bands are taken not to be inverted by it."]}, "run_times": {"relaxation_and_ground_state": ["The learned potential PET-OMat, first guess at the structure, which DFT may not use (12 atoms): 9 s on 4 vCPUs (AMD EPYC).", "r²SCAN+rVV10 single point, 6 runs (12 atoms, spin-polarised): from 2.0 min (40 k-points, light settings) to 8.2 min (30 k-points) on 4 vCPUs (Intel Xeon), summing to 24 min.", "r²SCAN+rVV10 single point, 14 runs (spin-polarised): from 62 s (24 atoms, 20 k-points, light settings) to 31 min (48 atoms, 12 k-points, light settings) on 16 vCPUs (Intel Xeon), summing to 79 min.", "r²SCAN+rVV10 single point (24 atoms, 72 k-points, spin-polarised): 10 min on 32 vCPUs (Intel Xeon).", "r²SCAN+rVV10 relaxation, 2 runs (spin-polarised): 3.8 min (12 atoms, 4×4×4 k-mesh, 6 steps) and 26 min (24 atoms, 32 k-points, 5 steps) on 16 vCPUs (Intel Xeon).", "r²SCAN+rVV10 single point, with its SCF unconverged (48 atoms, 12 k-points, spin-polarised, light settings): 10 min on 16 vCPUs (Intel Xeon).", "r²SCAN+rVV10 single point with band energies, 3 runs (12 atoms, spin-polarised): from 54 s (40 k-points, bands at 17 k-points) to 3.4 min (144 k-points, bands at 111 k-points) on 16 vCPUs, summing to 5.3 min.", "r²SCAN+rVV10+SOC single point with band energies, 2 runs (12 atoms, 40 k-points): 5.4 min (bands at 17 k-points) and 16 min (with a search for the band edges over many further k-points) on 16 vCPUs (Intel Xeon).", "Together these used 46 vCPU-hours."]}}